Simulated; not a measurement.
{"formula": "Zn2Sn2As3N", "space_group": "C2", "property": "lattice thermal conductivity", "of": {"temperature_K": 600}, "method": {"name": "the phonons' Boltzmann equation with three-phonon, four-phonon and isotope scattering but none by electrons, and wave-like tunnelling between branches, on forces from r²SCAN", "program": "The DFT code, phono3py 4.13 and FourPhonon 1.3, with our own scripts for the force constants", "known_error": "In our test of r²SCAN near 300 K on 44 crystals that are bonded in three dimensions, it lay typically 13% above single crystals' measured values and 50% above polycrystals', and one in ten was off by a factor of 2. None of those was a metal or a magnet, or held hydrogen."}, "notes": ["The crystal is taken as perfectly ordered, and any mixing of its elements on one kind of site, as in a solid solution, would usually lower the conductivity, and greatly if their masses differ widely.", "The conductivity is a mean over directions, for the perfect lattice as it is at 0 K, whether or not that survives to this temperature.", "The force constants were fitted to the forces in 178 randomly displaced supercells, without the long-range forces of Born charges, which need a gap.", "In r²SCAN the crystal has no gap, or one of under 0.1 eV. Heat that electrons carry, which is most of a good metal's, is left out, and so is their scattering of phonons. In our test, InAs, InSb and black phosphorus, whose calculated gaps are under 0.1 eV, came within 13% of their measured conductivities. Cu, TiC and θ-TaN came within 15% of the lattice's part in published calculations that have that scattering, but W was 4 times as high. Al was about 2 to 3.5 times as high as published even without it. TiN, HfN, TaC and NbC, which were checked for their high values, were 4 to 9 times as high as published lattice parts.", "The strongest bonds set the cubic forces' share, which says little of a loosely held atom.", "The carriers' medians are weighted by the heat that each mode carries, and that of the free path needn't be the product of the other two. These medians follow whichever modes still carry the heat, so more scattering can raise them.", "Branches are counted from the lowest at each wavevector.", "The phonons' mesh has 1,430 wavevectors, and a listed mode's share of the heat is that of all its equivalent wavevectors together. The modes nearest Γ also stand for the longer waves that the mesh misses, so their shares, and those of the lowest frequencies, depend on the mesh.", "Tunnelling between branches is in the conductivity, and is left out of the shares of the heat and of the medians.", "The grains' walls are taken to scatter every phonon. The values by axis within one grain have the bulk crystal's tunnelling.", "An element's sites are numbered in the order in which the structure lists them.", "The heat capacity and the diffusivity too are the vibrations' alone.", "The supercells' electrons are smeared by 0.2 eV, which weakens any anomaly that comes from the Fermi surface.", "Wavevectors q are in the reciprocal axes of the conventional cell.", "The values leave out spin–orbit coupling."], "caution": "The crystal's structure or ground state is in some doubt; see the notes after the results.", "structure": {"cell": {"a": 12.356, "b": 5.621, "c": 5.576, "beta": 116.45}, "sites": [["Zn", "4c", 0.1066, 0, 0.8103], ["Sn", "4c", 0.1169, 0.4271, 0.3949], ["As", "2a", 0, 0.7284, 0], ["As", "4c", 0.2488, 0.7098, 0.7829], ["N", "2b", 0, 0.2142, 0.5]], "relaxed_in": "r²SCAN", "starting_structure": "a calculated one from the Open Quantum Materials Database"}, "values": {"conductivity_W_per_m_K": 4.5, "conductivity_by_axis_W_per_m_K": {"a": 4.7, "b": 4.4, "c": 4.4}, "isotopically_pure_conductivity_W_per_m_K": 4.6, "conductivity_in_100_nm_grains_W_per_m_K": 2.7, "conductivity_by_axis_within_one_100_nm_grain_W_per_m_K": {"a": 2.6, "b": 2.8, "c": 2.7}, "frequency_below_which_heat_is_carried_in_100_nm_grains_cm-1": {"50%": 54, "90%": 112}, "percent_of_heat_by_the_lowest_three_branches_in_100_nm_grains": 68, "lattice_thermal_diffusivity_mm2_per_s": 2.4, "isochoric_heat_capacity_MJ_per_m3_K": 1.86, "heat_carriers": {"median_free_path_nm": 61, "median_speed_km_per_s": 2.3, "median_lifetime_ps": 22, "percent_of_heat_capacity_that_carries_half_the_heat": 0.66}, "frequency_below_which_heat_is_carried_cm-1": {"50%": 41, "90%": 94}, "percent_of_heat_by_frequency_cm-1": {"0 to 20": 13, "20 to 40": 35, "40 to 60": 26, "60 to 80": 9, "80 to 100": 8, "100 to 120": 3, "120 to 140": 2, "over 140": 3}, "percent_of_heat_by_branch": {"1": 30, "2": 24, "3": 27, "4": 2, "5": 3, "6": 4, "7 to 24": 11}, "modes_that_carry_the_most_heat": [{"branch": 3, "at": "q = (0, 0, 1/13)", "equivalent_wavevectors": 2, "frequency_cm-1": 24, "speed_km_per_s": 4.6, "lifetime_ps": 110, "percent_of_heat": 3.0}, {"branch": 3, "at": "q = (1/5, 0, 0)", "equivalent_wavevectors": 2, "frequency_cm-1": 27, "speed_km_per_s": 4.3, "lifetime_ps": 110, "percent_of_heat": 2.8}, {"branch": 3, "at": "q = (0, 1/11, 0)", "equivalent_wavevectors": 2, "frequency_cm-1": 23, "speed_km_per_s": 4.3, "lifetime_ps": 92, "percent_of_heat": 2.4}, {"branch": 3, "at": "q = (1/5, 1/11, 0)", "equivalent_wavevectors": 4, "frequency_cm-1": 39, "speed_km_per_s": 4.6, "lifetime_ps": 43, "percent_of_heat": 2.1}, {"branch": 1, "at": "q = (0, 0, 1/13)", "equivalent_wavevectors": 2, "frequency_cm-1": 13, "speed_km_per_s": 3.0, "lifetime_ps": 190, "percent_of_heat": 2.1}, {"branch": 3, "at": "q = (1/5, 0, −1/13)", "equivalent_wavevectors": 2, "frequency_cm-1": 29, "speed_km_per_s": 4.7, "lifetime_ps": 69, "percent_of_heat": 2.1}, {"branch": 3, "at": "q = (0, 1/11, 1/13)", "equivalent_wavevectors": 4, "frequency_cm-1": 36, "speed_km_per_s": 4.7, "lifetime_ps": 27, "percent_of_heat": 1.4}, {"branch": 1, "at": "q = (0, 1/11, 1/13)", "equivalent_wavevectors": 4, "frequency_cm-1": 16, "speed_km_per_s": 2.2, "lifetime_ps": 120, "percent_of_heat": 1.3}], "heat_capacity_weighted_anharmonic_linewidth_percent_of_frequency": 2.1, "cubic_forces_at_classical_thermal_displacements_percent_of_harmonic": 26, "four_phonon_percent_of_heat_carrying_phonons_scattering": 13, "tunnelling_percent_of_conductivity": 3}, "ground_state": {"method": "r²SCAN", "program": "dft", "energy_above_hull_meV_per_atom": 92, "magnetic_order": "none"}, "notes_on_the_results": {"notes": ["The conductivity would be 15% higher without four-phonon scattering, and unchanged in the relaxation-time approximation.", "Our own correction for the longest sound waves, which phono3py's mesh samples poorly, gives 13% of the conductivity.", "Tunnelling isn't calculated again for the mean values without four-phonon scattering, with one isotope of each element and in grains, but is held at 0.12 W/(m K).", "By the fitted force constants, the lowest optical mode at Γ is 74 cm⁻¹, with 37% of its kinetic energy on Sn, 34% on Zn and 29% on As (15% on As2 and 14% on As1); and the lowest mode of the waves that double the cell, at q = (1/2, 1/2, 1/2), is 53 cm⁻¹, with 47% of its kinetic energy on Sn, 41% on As (36% on As2) and 12% on Zn.", "A separate calculation of its harmonic spectrum, by frozen waves, found no imaginary mode at its own wavevectors.", "The remaining notes are on the crystal's structure and ground state.", "The ground state's bands, in r²SCAN, touch or overlap only slightly, and that functional can close a real gap."]}, "run_times": {"this_property": ["Drawing of randomly displaced supercells: 1 s on 4 vCPUs (AMD EPYC).", "r²SCAN single point, 182 runs: from 13 s (24 atoms, 32 k-points) to 68 s (40 atoms, 4×4×4 k-mesh) on 16 vCPUs (AMD EPYC), summing to 77 min.", "phono3py and FourPhonon, phonon Boltzmann transport with three-phonon scattering and randomly sampled four-phonon processes, after a fit of force constants to given forces (8 atoms, 1,430 three-phonon q-points): 5.9 min on 16 vCPUs (Intel Xeon).", "Together these used 22 vCPU-hours."]}}